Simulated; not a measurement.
{"formula": "Fr2AuCl4", "space_group": "P4/mmm", "property": "refractive index and optical absorption", "method": {"name": "r²SCAN+rVV10 by independent particles, moved to HSE06's gap, without excitons, local fields, phonons or spin–orbit coupling", "program": "dft", "known_error": "We have no test on magnets, and in our tests on 54 other crystals with direct gaps over 1.2 eV, it missed the refractive index measured below the gap by 3% on average."}, "notes": ["The onsets share the error of HSE06's gap. We have no test on such magnets, and in our tests on 44 magnetic insulators of 3d metals HSE06 missed the measured gap by 0.7 eV on average.", "The remaining notes are on the crystal's structure and ground state.", "Nearly all the compounds of Fr from which the hull is built are copies of like elements' compounds, so a missing competing phase is likelier than usual.", "Without a U, the gap in r²SCAN+rVV10 of a compound with moments on an open d shell can be several times too narrow.", "r²SCAN+rVV10 can choose the wrong magnetic order, or give one to a crystal that really has none."], "caution": "Some of these results are doubtful; see the notes after them.", "values": {"refractive_index_at_long_wavelengths": 1.76, "electronic_permittivity": 3.11, "refractive_index_at_589_nm": 1.57, "refractive_index_at_589_nm_by_polarisation": {"across c": 1.54, "along c": 1.63}, "birefringence_at_long_wavelengths": 0.227, "birefringence_at_589_nm": 0.089, "abbe_number": null, "onset_of_direct_absorption_at_1_per_μm_eV": 1.82, "onset_above_band_gap_eV": 0.02, "onset_of_direct_absorption_at_10_per_μm_eV": 1.82, "direct_absorption_at_589_nm_per_μm": 0, "efficiency_of_an_ideal_solar_cell_0.5_μm_thick_by_direct_absorption_percent": 4.4}, "structure": {"cell": {"a": 7.669, "c": 4.633}, "sites": [["Fr", "2e", 0, 0.5, 0.5], ["Au", "1a", 0, 0, 0], ["Cl", "4j", 0.225, 0.225, 0]], "relaxed_in": "r²SCAN+rVV10", "starting_structure": "a guess, made by putting other elements into another crystal's structure, with its cell estimated from like compounds, by learned potentials and a fit to DFT's volumes"}, "ground_state": {"method": "r²SCAN+rVV10", "program": "dft", "energy_above_hull_meV_per_atom": 83, "magnetic_order": "antiferromagnetic"}, "notes_on_the_results": {"notes": ["Every transition is moved up by 0.95 eV, which makes the least direct gap 1.82 eV, as in HSE06. The band gap in HSE06 is 1.79 eV, and without phonons nothing is absorbed between the two.", "The transition across r²SCAN+rVV10's least direct gap is weak: its Kane energy 2|p|²/m is 0.11 eV, as a mean over polarisations (0.17 across c and 0.00 along c). No transition at that point up to 3.0 eV higher has a mean Kane energy of 1 eV. But absorption is strong just above that gap, so the transition across the least direct gap doesn't describe the edge.", "Some polarisation reaches 1 per μm at 1.82 eV, but from 1.95 to 3.66 eV none does, and only at 5.93 eV do they all. By axis, it is first reached at 1.82 eV across c and 5.93 eV along c. In between, the strongest absorption falls back to 0.00 per μm, at 2.07 eV.", "Up to 9 eV, the mean ε₂, smoothed by 0.1 eV, has 5 peaks, of which the lowest in energy and the most prominent are 1.5 at 4.0 eV, 5.1 at 5.2 eV, 2.0 at 7.5 eV and 2.5 at 8.0 eV.", "The mean index rises by 1.0922 from 656 to 486 nm, for an Abbe number of 0.5, which doesn't count, since the crystal absorbs at or near those wavelengths.", "Sunlight (AM1.5G) offers 19.8 mA/cm² above the band gap of 1.79 eV, of which a film 500 nm thick on a mirror, with no reflection at its front, absorbs 3.3. With only the radiative loss of a perfect absorber with that gap, a film's efficiency would be 4.4%. That is as uncertain as the absorption near the edge.", "The shift exceeds the gap that it corrects, so the strength of the absorption near the edge is uncertain. Where that absorption is strong, the index is uncertain too, even at long wavelengths. In a magnet one shift for all transitions is crude, and those within an ion's own shell, which colour many such crystals, are missing. If p, d or f levels of Au form a band edge, spin–orbit coupling mixes them, which can brighten a weak or forbidden transition, though not one that parity forbids, and can shrink the spread between polarisations.", "A weaker band lies below the main absorption, and the onset at 1 per μm may be either's."]}, "run_times": {"this_property": ["HSE06 single point with band energies (14 atoms, 2×2×2 k-mesh, bands at 3 k-points, spin-polarised): 31 s on 32 vCPUs (Intel Xeon).", "r²SCAN+rVV10 single point with independent-particle optics, 2 runs (14 atoms, 72 k-points, spin-polarised): 52 s (1 k-point for the optics, 25 empty bands) and 8.4 min (92 empty bands, k·p interpolation between the k-points) on 16 vCPUs (Intel Xeon).", "Together these used 2.7 vCPU-hours."]}}